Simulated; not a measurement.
{"formula": "TiSbSe4", "space_group": "C2/m", "property": "optical response and colour of a metal", "method": {"name": "r²SCAN+rVV10", "program": "dft", "known_error": "In our tests on 21 metals, its reflectance near 633 nm missed the measured one by 4 percentage points in the median, but by 19 to 28 in copper, TiN and AuAl₂, and in an earlier test by 38 in VN."}, "notes": ["The spectrum is that of independent particles, without local fields or spin–orbit coupling. The free electrons' damping isn't calculated, but taken as 0.1 eV. The transitions between bands are smeared by 0.1 eV, and their lifetimes, which would smooth peaks and dips, are left out.", "A reflectance is a flat surface's at normal incidence, and the colour is that of its mirror reflection in daylight. They and ε are means over polarisations. The film is free-standing and has that mean ε, and the sunlight is AM1.5G. The sphere is far smaller than the wavelength, and a value for a range is a mean over photon energy. The dip is the lowest clear local minimum from 390 to 750 nm, and its place is only rough.", "Local fields would change ε most for light polarised perpendicular to its layers.", "The lowest plasmon is taken as the first energy at which ε₁ rises through zero with an ε₂ under 2, or under 5 if that zero is sharp. The strongest peak of energy loss can lie far higher."], "values": {"unscreened_plasma_energy_of_free_electrons_eV": 2.7, "least_unscreened_plasma_energy_over_polarisations_eV": 1.23, "polarisation_of_plasmon_and_onset": "in the direction in which the crystal conducts best", "lowest_plasmon_eV": 7.6, "interband_onset_eV": 0.31, "reflectance_percent": {"450 nm": 32, "550 nm": 32, "633 nm": 33, "650 nm": 33}, "permittivity_at_633_nm": {"ε1": 7.8, "ε2": 7.5}, "dip_in_reflectance": {"wavelength_nm": 510, "reflectance_percent": 30}, "interband_ε2": {"0.5 eV": 1.5, "0.75 eV": 4.5, "1 eV": 13, "1.25 eV": 16, "1.5 eV": 9.4, "2 eV": 7.8, "3 eV": 6.4, "5 eV": 13}, "colour_CIELAB": {"L*": 63, "a*": 3, "b*": 1, "C*": 3}, "sunlight_absorbed_by_an_opaque_piece_percent": 63, "daylight_through_a_10_nm_film_percent": 49, "width_of_hyperbolic_range_eV": 0.2, "absorption_of_a_small_sphere_in_water_um2_per_um3": {"400 to 700 nm": 11, "700 to 1350 nm": 6.1}, "mean_interband_ε2_from_800_to_2500_nm": 9.8}, "structure": {"cell": {"a": 13.836, "b": 3.693, "c": 6.602, "beta": 118.28}, "sites": [["Ti", "2a", 0, 0, 0], ["Sb", "2d", 0, 0.5, 0.5], ["Se", "4i", 0.1285, 0, 0.8182], ["Se", "4i", 0.3775, 0, 0.7231]], "relaxed_in": "r²SCAN+rVV10", "starting_structure": "a calculated one from the Alexandria database"}, "ground_state": {"method": "r²SCAN+rVV10", "program": "dft", "energy_above_hull_meV_per_atom": 38, "magnetic_order": "none"}, "notes_on_the_results": {"notes": ["The free electrons' plasma energy is 2.70 eV (3.6 at 4° from c, 2.7 along b and 1.2 nearly perpendicular to the bc plane). The plasmon is given for light polarised in the direction in which the crystal conducts best. That polarisation's ε₁ first rises through zero at 0.71 eV, but with an ε₂ of 10 that is too damped to count as a plasmon. The lowest zero that is sharp, or has little loss, is the plasmon at 7.60 eV.", "Up to 8 eV, the mean ε₂ of the transitions between bands has local peaks of 17 at 1.2 eV and 17 at 4.3 eV. For light polarised in the direction in which the crystal conducts best, the ε₂ of the transitions between bands first reaches 1 at 0.31 eV. A clear window, in which it stays under 1 just above the plasmon, is looked for only where the plasmon lies under 5 eV.", "At 633 nm, depending on the polarisation, the reflectance runs from 31 to 37%, a contrast of 6 points.", "Between 0.5 and 5 eV, a small sphere of it in water absorbs with its most prominent peak at 2.86 eV, where its cross-section for each volume is 13 μm² per μm³ and ε is 4.2 + 5.9i for the polarisation that absorbs most. By 5 eV that cross-section has risen further, to 44. The sphere's plasmon needs ε₁ near −3.5 and a small ε₂.", "From 0.40 eV to 0.60 eV the crystal is hyperbolic: ε₁ is negative for one polarisation and positive for another, and in both larger in size than ε₂. The loss matters least at 0.46 eV, where ε is −36 + 14i at 4° from c and 5.2 + 1.9i nearly perpendicular to the bc plane. Its lower end is set by the positive ε₁, and just beyond it ε is 2.5 + 2.7i nearly perpendicular to the bc plane. Its upper end is set by the negative ε₁, and just beyond it ε is −9.1 + 9.2i at 3° from c."]}, "run_times": {"this_property": ["r²SCAN+rVV10 single point with independent-particle optics (6 atoms, 384 k-points, 93 bands, k·p interpolation between the k-points): 75 s on 4 vCPUs (AMD EPYC)."]}}